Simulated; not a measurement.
{"formula": "Fe5Ga3Si2", "space_group": "Cmcm", "property": "Bader charges", "method": {"name": "r²SCAN, with Bader's analysis of the density", "program": "our DFT code", "known_error": "In our tests on over 100 crystals, our DFT code's and VASP's mean charges of an element differed by 0.01 e in the median, and by about 0.3 e at most, in perchlorates, where our DFT code's match a calculation with all the electrons."}, "notes": ["Sites are numbered by element in the order of the structure's list, and are given only where an element's atoms differ by 0.05 e or more.", "A Bader charge is not an oxidation state: in a salt it's usually smaller, and in an alloy it also counts how the atoms share the space.", "Our own script averages the atoms' charges, and gives any maximum of the density on a bond between two like atoms of a non-metal or metalloid to those atoms.", "Electrons between the atoms, as in an electride, count as an atom's unless the density has a maximum there.", "The remaining notes are on the crystal's structure and ground state.", "r²SCAN puts the magnetic metals Cr, Fe and Co too low in energy beside many of their compounds, so one that has been made can seem unstable, most of all where that element is among its competing phases.", "r²SCAN can give a metal moments that are too large, or that the real one lacks, and can choose the wrong order."], "values": {"mean_charges_e": {"Fe": 0.01, "Ga": 0.08, "Si": -0.14}, "charges_of_unlike_sites_e": {"Si1": -0.11, "Si2": -0.17}, "mean_basin_volumes_Å3": {"Fe": 11.5, "Ga": 14.9, "Si": 14.7}}, "structure": {"cell": {"a": 3.947, "b": 11.733, "c": 11.377}, "sites": [["Fe", "4c", 0, 0.3409, 0.25], ["Fe", "8f", 0, 0.1536, 0.1419], ["Fe", "8f", 0, 0.4695, 0.6425], ["Ga", "4a", 0, 0, 0], ["Ga", "8f", 0, 0.3299, 0.0232], ["Si", "4c", 0, 0.7215, 0.25], ["Si", "4c", 0, 0.9591, 0.25]], "relaxed_in": "r²SCAN", "starting_structure": "a guess, made by putting other elements into a known structure and scaling its cell"}, "ground_state": {"method": "r²SCAN", "program": "our DFT code", "energy_above_hull_meV_per_atom": 54, "magnetic_order": "antiferromagnetic"}, "run_times": {"this_property": ["Our DFT code, r²SCAN single point with Bader charges (20 atoms, 324 k-points, spin-polarised): 2.2 min on 16 vCPUs (AMD EPYC)."]}}